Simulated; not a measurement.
{"formula": "CuHg2GaS4", "space_group": "I-4", "property": "phonon spectrum", "method": {"name": "harmonic phonons by finite displacements in r²SCAN", "program": "The DFT code for the forces and phonopy 4.13 for the interpolation, with our own scripts for the force constants and sums", "known_error": "In our tests of r²SCAN on insulators without moments, the highest optical frequency at Γ, without any longitudinal shift, was typically 1.3% from the measured one (91 crystals) and the entropy at 298 K 1.2% (62), with nine in ten within about 6 and 4%, but one soft polar mode was 30% too low."}, "notes": ["The force constants are from frozen waves at 4 distinct wavevectors, on a superlattice that is at least 11 Å across.", "The sums over the modes are given whether or not the crystal survives to each temperature, and leave out anharmonicity and thermal expansion.", "An instability between the calculated wavevectors could be missed, as could a weak one to a uniform strain.", "The Debye temperature is that of a Debye spectrum with the same mean frequency, and can lie far from the usual one, which rests on the sound waves.", "The dispersion's lines are in the reciprocal axes of the conventional cell, and run from Γ up to the wave that doubles the primitive cell. A point with * is interpolated, which is least sure for the lowest branches, and can make a real mode imaginary. Without the LO–TO splitting, its longitudinal modes may be too low at ζ = 0, and any interpolated point is less sure.", "Wavevectors q are in the reciprocal axes of the conventional cell.", "The values leave out spin–orbit coupling.", "The remaining notes are on the crystal's structure and ground state.", "r²SCAN puts Cu's and Ag's filled d levels too high, so such a compound's gap is typically 0.6 to 1.1 eV too narrow, and can close."], "caution": "Some of these results are doubtful; see the notes after them.", "values": {"has_imaginary_modes": false, "highest_frequency_cm-1": 354, "optical_frequencies_at_gamma_cm-1": [36, 36, 45, 47, 82, 82, 136, 136, 143, 226, 229, 229, 255, 255, 268, 274, 293, 327, 327, 327, 339], "frequencies_at_zone_boundary_cm-1": {"q = (1/2, 1/2, 0)": [27, 28, 36, 37, 44, 47, 80, 81, 113, 135, 149, 149, 221, 227, 235, 243, 252, 267, 282, 288, 324, 328, 332, 349], "q = (0, 0, 1)": [27, 27, 41, 41, 43, 43, 80, 80, 107, 129, 150, 150, 234, 234, 253, 253, 255, 258, 270, 293, 323, 325, 325, 354], "q = (1/2, 0, 1/2)": [28, 35, 36, 49, 50, 60, 78, 86, 106, 136, 144, 146, 209, 238, 248, 255, 264, 268, 281, 286, 321, 330, 340, 342]}, "dispersion_cm-1": {"(ζ, 0, 0)": {"ζ = 0": [0, 0, 0, 36, 36, 45, 47, 82, 82, 136, 136, 143, 226, 229, 229, 255, 255, 268, 274, 293, 327, 327, 327, 339], "ζ = 1/4*": [22, 29, 36, 38, 47, 53, 61, 83, 85, 136, 139, 146, 216, 236, 241, 251, 256, 269, 272, 292, 323, 329, 335, 339], "ζ = 1/2*": [25, 35, 39, 44, 53, 64, 76, 87, 103, 136, 143, 148, 208, 238, 248, 255, 262, 268, 279, 287, 321, 330, 341, 342], "ζ = 3/4*": [31, 35, 39, 40, 48, 52, 79, 84, 109, 133, 145, 149, 220, 237, 244, 254, 261, 269, 274, 290, 319, 326, 337, 349], "ζ = 1": [27, 27, 41, 41, 43, 43, 80, 80, 107, 129, 150, 150, 234, 234, 253, 253, 255, 258, 270, 293, 323, 325, 325, 354]}, "(ζ, ζ, 0)": {"ζ = 0": [0, 0, 0, 36, 36, 45, 47, 82, 82, 136, 136, 143, 226, 229, 229, 255, 255, 268, 274, 293, 327, 327, 327, 339], "ζ = 1/8*": [20, 23, 30, 37, 40, 46, 55, 82, 84, 136, 138, 145, 222, 230, 238, 252, 255, 269, 273, 293, 324, 328, 333, 339], "ζ = 1/4*": [26, 32, 34, 40, 48, 55, 70, 84, 92, 134, 142, 149, 219, 229, 244, 251, 256, 267, 273, 292, 323, 328, 337, 340], "ζ = 3/8*": [26, 28, 37, 43, 45, 50, 78, 82, 107, 134, 146, 151, 222, 224, 239, 247, 256, 265, 280, 289, 324, 328, 334, 346], "ζ = 1/2": [27, 28, 36, 37, 44, 47, 80, 81, 113, 135, 149, 149, 221, 227, 235, 243, 252, 267, 282, 288, 324, 328, 332, 349]}, "(0, 0, ζ)": {"ζ = 0": [0, 0, 0, 36, 36, 45, 47, 82, 82, 136, 136, 143, 226, 229, 229, 255, 255, 268, 274, 293, 327, 327, 327, 339], "ζ = 1/4*": [14, 14, 25, 36, 36, 46, 54, 82, 82, 138, 138, 143, 228, 230, 230, 254, 254, 267, 273, 293, 326, 327, 327, 341], "ζ = 1/2*": [23, 23, 35, 38, 38, 44, 75, 81, 81, 141, 143, 143, 232, 232, 236, 253, 253, 266, 272, 293, 324, 326, 326, 347], "ζ = 3/4*": [27, 27, 39, 41, 41, 43, 81, 81, 96, 135, 148, 148, 234, 234, 246, 253, 253, 263, 271, 293, 323, 326, 326, 352], "ζ = 1": [27, 27, 41, 41, 43, 43, 80, 80, 107, 129, 150, 150, 234, 234, 253, 253, 255, 258, 270, 293, 323, 325, 325, 354]}}, "density_of_states": {"bin_width_cm-1": 20, "percent_of_modes": [0, 13, 11, 4, 6, 3, 4, 8, 0, 0, 3, 6, 10, 8, 6, 1, 12, 4]}, "mean_frequency_cm-1": 179, "mean_frequency_by_element_cm-1": {"Cu": 115, "Hg": 56, "Ga": 177, "S": 257}, "debye_temperature_of_the_mean_frequency_K": 343, "widest_gap_cm-1": 57, "branch_groups": [{"branches": 9, "range_cm-1": [0, 113], "kinetic_energy_percent": {"Hg": 60, "Cu": 21}}, {"branches": 3, "range_cm-1": [129, 151], "kinetic_energy_percent": {"Ga": 45, "Cu": 26, "S": 19, "Hg": 11}}, {"branches": 8, "range_cm-1": [208, 293], "kinetic_energy_percent": {"S": 91}}, {"branches": 4, "range_cm-1": [319, 354], "kinetic_energy_percent": {"S": 83, "Ga": 17}}], "zero_point_energy_meV_per_atom": 33.3, "vibrational_free_energy_meV_per_atom": {"50 K": 32, "100 K": 26, "200 K": 3, "298 K": -30, "600 K": -174, "1000 K": -424}, "vibrational_entropy_J_per_K_mol_atoms": {"50 K": 7.3, "100 K": 15.3, "200 K": 27.9, "298 K": 36.7, "600 K": 53.4, "1000 K": 66.0}, "isochoric_heat_capacity_J_per_K_mol_atoms": {"50 K": 8.7, "100 K": 14.9, "200 K": 21.0, "298 K": 23.0, "600 K": 24.4, "1000 K": 24.8}, "isochoric_specific_heat_at_298_K_J_per_g_K": 0.278, "mean_on_site_force_constant_N_per_m": {"Cu": 62, "Hg": 65, "Ga": 167, "S": 135}, "rms_displacement_along_one_axis_at_298_K_Å": {"Cu": 0.131, "Hg": 0.155, "Ga": 0.099, "S": 0.106}, "rms_displacement_along_one_axis_at_0_K_Å": {"Cu": 0.054, "Hg": 0.045, "Ga": 0.044, "S": 0.051}, "rms_displacement_by_axis_at_298_K_Å": {"Cu": {"c": 0.13, "perpendicular to c": 0.131}, "Hg": {"c": 0.169, "perpendicular to c": 0.147}, "Ga": {"c": 0.1, "perpendicular to c": 0.098}, "S": {"c": 0.109, "perpendicular to c": 0.105}}}, "structure": {"cell": {"a": 5.661, "c": 10.972}, "sites": [["Cu", "2a", 0, 0, 0], ["Hg", "2b", 0, 0, 0.5], ["Hg", "2c", 0, 0.5, 0.25], ["Ga", "2d", 0, 0.5, 0.75], ["S", "8g", 0.2075, 0.2506, 0.8758]], "relaxed_in": "r²SCAN", "starting_structure": "a calculated one from the Alexandria database"}, "ground_state": {"method": "r²SCAN", "program": "dft", "energy_above_hull_meV_per_atom": 17, "magnetic_order": "none"}, "notes_on_the_results": {"notes": ["With so small a gap the electrons are smeared by 0.15 eV, as a metal's are, which can put some of them across it.", "The band gap in r²SCAN is too small for Born charges, so the LO–TO splitting is left out near Γ, and the top of each band of modes may be too low. So may the highest frequency, and any gap between the bands may be too wide or not be real.", "The zone's boundary is listed only where a wave doubles the cell. The softest mode there has 92% of its kinetic energy on Hg. Hg moves furthest."]}, "run_times": {"this_property": ["r²SCAN single point (8 atoms, 576 k-points): 32 s on 4 vCPUs (AMD EPYC).", "r²SCAN single point, 58 runs: from 20 s (8 atoms, 576 k-points) to 59 s (16 atoms, 288 k-points) on 16 vCPUs (AMD EPYC), summing to 40 min.", "phonopy, phonon spectrum and thermal properties from given force constants (8 atoms): 2 s on 4 vCPUs (AMD EPYC).", "phonopy, phonon density of states from given force constants (8 atoms): 2 s on 4 vCPUs (AMD EPYC).", "phonopy, phonon dispersion from given force constants (8 atoms): 2 s on 4 vCPUs (AMD EPYC).", "Together these used 11 vCPU-hours."]}}